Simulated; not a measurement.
{"formula": "As2O3", "space_group": "P2_1/c", "property": "the band gap in LAK, TASK, mTASK or HLE17, semilocal stand-ins for a hybrid", "method": {"name": "a meta-GGA made for gaps, starting from the crystal as relaxed in r²SCAN+rVV10", "program": "VASP 6.6.1", "settings": {"functional": "TASK"}, "run_in": "TASK", "in_general": "Each meta-GGA is self-consistent on the ground state's structure and magnetic order, without spin–orbit coupling. In our tests against measured gaps, mean errors for s–p semiconductors and wide-gap insulators were: TASK +0.1 and −0.5 eV, mTASK +0.4 and +0.5, LAK −0.2 and −2.4, HLE17 −0.3 and −1.7, and r²SCAN −0.6 and −2.5. All were low for oxides with empty d shells, and TASK averaged −0.7 in oxides and fluorides. VASP gives the levels, and our own scripts find the band edges. Any check in GPAW calls Libxc through a wrapper of our own for LAK and HLE17, and makes some of its PAW files afresh."}, "structure": {"cell": {"a": 4.525, "b": 12.846, "c": 6.68, "beta": 127.92}, "sites": [["As", "4e", 0.1551, 0.1481, 0.1493], ["As", "4e", 0.2852, 0.099, 0.7412], ["O", "4e", -0.0005, 0.5998, 0.6564], ["O", "4e", 0.1408, 0.2177, 0.5678], ["O", "4e", 0.313, 0.6399, 0.4491]], "relaxed_in": "r²SCAN+rVV10", "starting_structure": "a measured one from the Crystallography Open Database"}, "values": {"band_gap_in_TASK_in_eV": 5.03, "excess_of_the_least_direct_gap_over_the_band_gap_in_TASK_in_eV": 0.16}, "notes_on_the_results": {"notes": ["Band gap in TASK, by VASP, on the structure that r²SCAN+rVV10 gave: 5.03 eV, indirect, from a point near k = (0.09, 0.07, 0.02) to a point near k = (0.34, 0, −0.6). The least direct gap is 5.19 eV, at a point near k = (0.31, 0, −0.57). Here k is in the reciprocal axes of the conventional cell.", "Band gap in r²SCAN+rVV10 itself, by our DFT code in the ground state: 4.20 eV, indirect, from a point near k = (0.09, 0.06, 0.02) to a point near k = (0.37, 0, −0.62)."]}, "run_times": {"this_calculation": ["VASP, TASK ground state and band-edge search (20 atoms, 30 k-points): 8.3 min on 16 vCPUs (Intel Xeon)."]}}